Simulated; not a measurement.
{"formula": "BaSr2CaS4", "space_group": "P2/m", "property": "large polarons", "method": {"name": "r²SCAN+rVV10, by Fröhlich's model and Feynman's solution of it, from the band masses, the Born charges and the vibrations at Γ, with the response to a field in r²SCAN", "program": "dft", "known_error": "In our tests on six simple semiconductors and halides, the electrons' coupling lay within 20% of the value that follows from measurements in five (listed by Devreese, arXiv:cond-mat/0004497) and was half of it in CuCl (whose measured phonon we took from memory), and holes, edges of d or f bands and compounds of Pb, Bi or Po weren't tested."}, "notes": ["Masses are in electron masses, at the polar phonons' energy from each band edge, and α is the Fröhlich coupling. The model leaves out short-range forces, which can trap a carrier whatever its α.", "Here k is in the reciprocal vectors of the cell that is given.", "The remaining notes are on the crystal's structure and ground state.", "The gap in r²SCAN+rVV10 is typically 20 to 30% too narrow, by our tests."], "caution": "Some of these results are doubtful; see the notes after them.", "values": {"electron_frohlich_coupling": null, "electron_polaron_binding_meV": null, "electron_polaron_mass_m_e": null, "hole_frohlich_coupling": 2.62, "hole_polaron_binding_meV": 95, "hole_polaron_mass_m_e": 1.4, "mean_longitudinal_polar_phonon_meV": 35}, "structure": {"cell": {"a": 7.394, "b": 4.269, "c": 7.409, "beta": 109.41}, "sites": [["Ba", "1a", 0, 0, 0], ["Sr", "1e", 0.5, 0.5, 0], ["Sr", "1g", 0.5, 0, 0.5], ["Ca", "1f", 0, 0.5, 0.5], ["S", "2m", 0.2464, 0, 0.737], ["S", "2n", 0.2554, 0.5, 0.2647]], "relaxed_in": "r²SCAN+rVV10", "starting_structure": "a calculated one from the Alexandria database"}, "ground_state": {"method": "r²SCAN+rVV10", "program": "dft", "energy_above_hull_meV_per_atom": 47, "magnetic_order": "none"}, "notes_on_the_results": {"notes": ["ε∞ is 4.43 and ε₀ is 12.2, and 1/ε∞ − 1/ε₀, as a mean over directions, is 0.144. The longitudinal polar modes that screen most lie between 25 and 37 meV.", "Electrons, at Γ: the conductivity mass is 0.43, and α uses ⟨√m⟩² = 0.47. Summed over the polar modes, α is 1.95, and with a mean phonon of 35 meV the length √(ħ/2mω) is 15.3 Å. The polaron is bound by 69.7 meV, and its mass is 0.65. With the band's anisotropy, the coupling is taken to add to the polaron's mass as α = 2.17 would in a round band. By direction and band, the masses run from about 0.32 to 1.3 or more, so one mass stands for them only roughly. None of these numbers for the electrons counts as a value, since in r²SCAN+rVV10 another valley at the zone-boundary point k = (0.5, 0.5, −0.5), or a flat stretch of the band, lies within 0.05 eV of their edge, and the model leaves that out.", "Holes, at Γ: the conductivity mass is 0.76, and α uses ⟨√m⟩² = 0.84, over 3 bands. Summed over the polar modes, α is 2.62, and with a mean phonon of 35 meV the length √(ħ/2mω) is 11.4 Å. The polaron is bound by 94.7 meV, and its mass is 1.4. The bands' mixing, which is left out, would make the polaron heavier. By direction and band, the masses run from about 0.26 to 1.6 or more, so one mass stands for them only roughly."]}, "run_times": {"this_property": ["r²SCAN+rVV10 finite-difference Γ-point phonons with their ground state (8 atoms, 80 k-points): 58 s on 16 vCPUs (Intel Xeon).", "r²SCAN DFPT permittivity and Born charges with their ground state (8 atoms, 80 k-points, further k-points of its own for the field's response): 33 s on 16 vCPUs (Intel Xeon).", "r²SCAN+rVV10 single point with band energies (8 atoms, 48 k-points, bands at 105 k-points): 7 s on 16 vCPUs (Intel Xeon).", "r²SCAN+rVV10 single point with band energies, 3 runs (8 atoms, 48 k-points): from 8 s (bands at 10 k-points) to 9 s (bands at 15 k-points) on 4 vCPUs (Intel Xeon), summing to 26 s.", "Together these used 28 vCPU-minutes."]}}